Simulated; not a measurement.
{"formula": "ScGa2", "space_group": "Imma", "property": "electron–phonon coupling and superconductivity", "method": {"name": "Harmonic phonons and their coupling to the electrons by linear response in r²SCAN, without spin–orbit coupling, and then the isotropic Eliashberg equations, with an assumed μ* of 0.13, the conventional value (arXiv:cond-mat/9604124), which we take at the phonons' root mean square energy", "program": "dft", "known_error": "In our tests on 39 superconductors it gave 0.3 to 5.5 times the measured transition temperature, and typically 1.3 times, on 20 its λ was typically 1.5 times the value inferred from experiment, and a few metals that hardly superconduct, or don't, got transitions of up to 12 K."}, "notes": ["The mesh of phonons stands for a supercell 11 Å wide. The electrons' smearing of 0.4 eV, with which the phonons were calculated, can hide a weak charge-density wave. For the sums over the Fermi surface, the phonons and their coupling were interpolated onto a much denser mesh.", "Our own script gets the gap at 0 K, which is Δ and not 2Δ, from the isotropic transition by Mitrović's fit, the coherence length from that gap, and the penetration depth from λ and the plasma energy, as means over directions for a crystal without defects."], "caution": "Some of these results are doubtful; see the notes after them.", "structure": {"cell": {"a": 4.086, "b": 6.6, "c": 7.868}, "sites": [["Sc", "4e", 0, 0.25, 0.0596], ["Ga", "8h", 0, 0.0466, 0.6588]], "relaxed_in": "r²SCAN", "starting_structure": "a measured one from the Crystallography Open Database"}, "values": {"electron_phonon_coupling_lambda": 0.42, "lambda_by_the_element_that_moves": {"Sc": 0.13, "Ga": 0.28}, "three_lowest_branches_share_of_lambda_percent": 22, "most_strongly_coupled_share_of_the_zone_that_gives_half_of_lambda_percent": 44, "superconducting_temperature_K": 0.43, "superconducting_temperature_at_other_mu_star_K": {"0.10": 0.95, "0.16": 0.15}, "superconducting_temperature_anisotropic_K": 0.58, "superconducting_temperature_by_mcmillans_formula_K": 0.5, "superconducting_temperature_by_allen_and_dynes_formula_K": 0.5, "superconducting_gap_meV": 0.065, "london_penetration_depth_nm": 54, "coherence_length_nm": 1100, "sommerfeld_coefficient_with_phonon_enhancement_mJ_per_K2_per_mol_of_formula_units": 5.4, "states_of_both_spins_at_fermi_level_per_eV_per_atom": 0.54, "plasma_energy_eV": 4.4, "root_mean_square_fermi_speed_1e6_m_per_s": 0.49, "coupling_weighted_logarithmic_mean_phonon_energy_meV": 17, "coupling_weighted_root_mean_square_phonon_energy_meV": 20, "lambda_times_mean_square_phonon_energy_meV2": 170, "phonon_energy_below_which_half_of_lambda_lies_meV": 18, "highest_phonon_energy_meV": 32}, "ground_state": {"method": "r²SCAN", "program": "dft", "energy_above_hull_meV_per_atom": 0, "magnetic_order": "none"}, "notes_on_the_results": {"notes": ["The density of states is averaged over much less than 0.1 eV, and a mean over that range differs from it.", "The anisotropic transition temperature is from equations that let the gap vary over the Fermi surface, and follow the density of states away from the Fermi level. At a quarter of that temperature, the middle 90% of the states at the Fermi level have gaps of 0.054 to 0.107 meV, a spread of 64% of their mean. With a transition under 1 K, that spread is unsure, and isn't among the values.", "With an eighth of the points on the mesh for the Fermi surface, λ comes out within 1%, and the transition within 0.1 K. The full mesh's density of states is within 3% of the converged one. The phonons' own mesh wasn't refined. At q = (0, 0.5, 0.5) and q = (0.5, 0, 0.5) in the reciprocal axes of the cell that is given, where a distortion would double the primitive cell, the phonons are merely interpolated, so an instability there could be missed.", "The remaining notes are on the crystal's structure and ground state.", "Learned potentials relaxed some other structures of this formula and put them higher, and DFT didn't calculate them, so one may still be lower."]}, "run_times": {"this_property": ["r²SCAN single point, 2 runs (6 atoms): 10 s (96 k-points) and 22 s (864 k-points) on 4 vCPUs.", "r²SCAN relaxation (6 atoms, 360 k-points, 6 steps): 14 s on 4 vCPUs (Intel Xeon 6975P-C).", "r²SCAN DFPT electron–phonon coupling with its ground state, Boltzmann resistivity and Eliashberg equations (6 atoms, 432 k-points, 16-point q-mesh, 8,192-point fine k- and q-mesh): 2.0 h on 60 vCPUs (AMD EPYC).", "Together these used 120 vCPU-hours."]}}